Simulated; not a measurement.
{"formula": "Nb3Si", "space_group": "P4_2/n", "property": "lattice thermal conductivity", "of": {"temperature_K": 600}, "method": {"name": "the phonons' Boltzmann equation with three-phonon, four-phonon and isotope scattering but none by electrons, and wave-like tunnelling between branches, on forces from r²SCAN", "program": "The DFT code, phono3py 4.13 and FourPhonon 1.3, with our own scripts for the force constants", "known_error": "In our test on six metals, against the lattice's part in published calculations that have the electrons' scattering, three came within 15% and three were about 2 to 4 times too high, and four carbides and nitrides that we checked for their high values were 4 to 9 times too high."}, "notes": ["The conductivity is a mean over directions, for the perfect lattice as it is at 0 K, whether or not that survives to this temperature.", "The force constants were fitted to the forces in 46 randomly displaced supercells, without the long-range forces of Born charges, which need a gap.", "In r²SCAN the crystal has no gap, or one of under 0.1 eV. Heat that electrons carry, which is most of a good metal's, is left out, and so is their scattering of phonons. In our test, InAs, InSb and black phosphorus, whose calculated gaps are under 0.1 eV, came within 13% of their measured conductivities. Cu, TiC and θ-TaN came within 15% of the lattice's part in published calculations that have that scattering, but W was 4 times as high. Al was about 2 to 3.5 times as high as published even without it. TiN, HfN, TaC and NbC, which were checked for their high values, were 4 to 9 times as high as published lattice parts.", "The strongest bonds set the cubic forces' share, which says little of a loosely held atom.", "The carriers' medians are weighted by the heat that each mode carries, and that of the free path needn't be the product of the other two. These medians follow whichever modes still carry the heat, so more scattering can raise them.", "Branches are counted from the lowest at each wavevector.", "The phonons' mesh has 175 wavevectors, and a listed mode's share of the heat is that of all its equivalent wavevectors together. The modes nearest Γ also stand for the longer waves that the mesh misses, so their shares, and those of the lowest frequencies, depend on the mesh.", "Tunnelling between branches is in the conductivity, and is left out of the shares of the heat and of the medians.", "The grains' walls are taken to scatter every phonon. The values by axis within one grain have the bulk crystal's tunnelling.", "An element's sites are numbered in the order in which the structure lists them.", "The heat capacity and the diffusivity too are the vibrations' alone.", "The supercells' electrons are smeared by 0.2 eV, which weakens any anomaly that comes from the Fermi surface.", "Wavevectors q are in the reciprocal axes of the conventional cell."], "caution": "Some of these results are doubtful; see the notes after them.", "values": {"conductivity_W_per_m_K": 5.2, "conductivity_by_axis_W_per_m_K": {"a": 5.0, "b": 5.0, "c": 5.5}, "isotopically_pure_conductivity_W_per_m_K": 5.2, "conductivity_in_100_nm_grains_W_per_m_K": 3.6, "conductivity_by_axis_within_one_100_nm_grain_W_per_m_K": {"a": 3.3, "b": 3.3, "c": 4.2}, "frequency_below_which_heat_is_carried_in_100_nm_grains_cm-1": {"50%": 83, "90%": 146}, "percent_of_heat_by_the_lowest_three_branches_in_100_nm_grains": 46, "lattice_thermal_diffusivity_mm2_per_s": 2.2, "isochoric_heat_capacity_MJ_per_m3_K": 2.37, "heat_carriers": {"median_free_path_nm": 30, "median_speed_km_per_s": 3.0, "median_lifetime_ps": 10, "percent_of_heat_capacity_that_carries_half_the_heat": 0.86}, "frequency_below_which_heat_is_carried_cm-1": {"50%": 67, "90%": 132}, "percent_of_heat_by_frequency_cm-1": {"0 to 40": 28, "40 to 60": 14, "60 to 80": 17, "80 to 100": 16, "100 to 120": 10, "120 to 140": 7, "140 to 160": 3, "over 160": 5}, "percent_of_heat_by_branch": {"1": 18, "2": 18, "3": 21, "4": 4, "5": 6, "6": 3, "7 to 96": 30}, "modes_that_carry_the_most_heat": [{"branch": 3, "at": "q = (1/5, 0, 0)", "equivalent_wavevectors": 4, "frequency_cm-1": 39, "speed_km_per_s": 5.8, "lifetime_ps": 41, "percent_of_heat": 7.7}, {"branch": 1, "at": "q = (1/5, 0, 0)", "equivalent_wavevectors": 4, "frequency_cm-1": 22, "speed_km_per_s": 3.3, "lifetime_ps": 65, "percent_of_heat": 3.9}, {"branch": 3, "at": "q = (1/5, 0, 1/7)", "equivalent_wavevectors": 8, "frequency_cm-1": 67, "speed_km_per_s": 5.3, "lifetime_ps": 11, "percent_of_heat": 3.8}, {"branch": 2, "at": "q = (1/5, 0, 0)", "equivalent_wavevectors": 4, "frequency_cm-1": 23, "speed_km_per_s": 3.5, "lifetime_ps": 43, "percent_of_heat": 3.0}, {"branch": 2, "at": "q = (1/5, 0, 1/7)", "equivalent_wavevectors": 8, "frequency_cm-1": 39, "speed_km_per_s": 3.4, "lifetime_ps": 20, "percent_of_heat": 3.0}, {"branch": 3, "at": "q = (1/5, 1/5, 0)", "equivalent_wavevectors": 4, "frequency_cm-1": 59, "speed_km_per_s": 6.1, "lifetime_ps": 14, "percent_of_heat": 2.5}, {"branch": 1, "at": "q = (1/5, 0, 1/7)", "equivalent_wavevectors": 8, "frequency_cm-1": 35, "speed_km_per_s": 3.1, "lifetime_ps": 20, "percent_of_heat": 2.5}, {"branch": 3, "at": "q = (1/5, 1/5, 1/7)", "equivalent_wavevectors": 8, "frequency_cm-1": 78, "speed_km_per_s": 4.5, "lifetime_ps": 9.8, "percent_of_heat": 2.1}], "heat_capacity_weighted_anharmonic_linewidth_percent_of_frequency": 1.1, "cubic_forces_at_classical_thermal_displacements_percent_of_harmonic": 17, "four_phonon_percent_of_heat_carrying_phonons_scattering": 4, "tunnelling_percent_of_conductivity": 7}, "structure": {"origin_choice": 2, "cell": {"a": 10.227, "c": 5.206}, "sites": [["Nb", "8g", 0.0363, 0.5602, 0.2351], ["Nb", "8g", 0.1042, 0.2335, 0.0239], ["Nb", "8g", 0.153, 0.6652, 0.7157], ["Si", "8g", 0.0444, 0.2216, 0.5303]], "relaxed_in": "r²SCAN", "starting_structure": "a measured one from the Crystallography Open Database"}, "ground_state": {"method": "r²SCAN", "program": "dft", "energy_above_hull_meV_per_atom": 11, "magnetic_order": "none"}, "notes_on_the_results": {"notes": ["Its phonons live so long that scattering by electrons, which is left out, may well dominate. So the conductivity may be several times too high, and fall too fast with temperature.", "The conductivity would be 5% higher without four-phonon scattering, and unchanged in the relaxation-time approximation.", "Our own correction for the longest sound waves, which phono3py's mesh samples poorly, gives 13% of the conductivity.", "Tunnelling isn't calculated again for the mean values without four-phonon scattering, with one isotope of each element and in grains, but is held at 0.35 W/(m K).", "By the fitted force constants, the lowest optical mode at Γ is 83 cm⁻¹, with 88% of its kinetic energy on Nb (36% on Nb3 and 31% on Nb2) and 12% on Si; and the lowest mode of the waves that double the cell, at X, is 52 cm⁻¹, moving the atoms mostly along c, with 92% of its kinetic energy on Nb (34% on Nb3 and 30% on Nb1).", "A separate calculation of its harmonic spectrum, by frozen waves, found no imaginary mode at its own wavevectors."]}, "run_times": {"this_property": ["Drawing of randomly displaced supercells: 2 s on 4 vCPUs (AMD EPYC).", "r²SCAN single point, 50 runs: from 83 s (96 atoms, 18 k-points) to 6.6 min (160 atoms, 32 k-points) on 16 vCPUs (AMD EPYC), summing to 2.5 h.", "phono3py and FourPhonon, phonon Boltzmann transport with three-phonon scattering and randomly sampled four-phonon processes, after a fit of force constants to given forces (32 atoms, 175 three-phonon q-points): 6.0 min on 16 vCPUs (AMD EPYC).", "Together these used 42 vCPU-hours."]}}